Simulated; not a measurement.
{"formula": "YMg30CoO32", "space_group": "P4/mmm", "property": "orbital make-up of the electronic states", "method": {"name": "r²SCAN+U (U = 2.3 eV on Co), with Löwdin's projections of the states", "program": "our DFT code", "known_error": "In our tests on eleven compounds of Cr to Ni, VASP's U, which acts on other orbitals than our DFT code's, gave the d states 1 to 9 points more of the valence edge, in one made the lowest empty state another band's, and moved the d states' centre up by up to 0.4 eV and the anion's p down by up to 0.6 in the five where those were compared, while another choice of orbitals often changes a share by 10 to 60% of itself."}, "notes": ["Our DFT code projects the states on free atoms' orbitals, made orthogonal by Löwdin's method, and our own script averages over energy, so counts and shares are approximate.", "A shell's centre is the mean energy of the middle 80% of its filled states, over all its element's atoms, and its marks are the means around their 10% and 90% points. Its count includes its share of the bonds, so a formally empty shell has one too.", "What a shell has below the lowest energy that is counted, as in the 2s bands of N, O and F, is left out, so its count can be short.", "Energies are from the valence-band top, and states are counted down to −12 eV. A shell may have gaps between its marks, so its centre is a mean and needn't be a level. Weight in a distant band can pull a mark far out, and the centre too.", "The U lowers the filled states of the shell that it acts on and raises the empty ones, so these figures depend on its size.", "The shares of the highest filled and the lowest empty state are means over any states that are degenerate with them. Those within 0.3 eV can differ, since a flatter band nearby can outweigh that state.", "The d shell of Y is wide enough to take in part of the neighbours' states, so its weight in the filled states can be too high.", "The remaining notes are on the crystal's structure and ground state.", "In our tests on oxides, the gap in r²SCAN with a U missed measured ones by 0.5 eV on average, and was about as often too wide as too narrow.", "r²SCAN+U can choose the wrong magnetic order, or give one to a crystal that really has none."], "caution": "Some of these results are doubtful; see the notes after them.", "values": {"filled_shells": {"Y 4d": {"electrons_per_atom": 1.4, "centre_eV": -6.52, "lower_mark_eV": -7.8, "upper_mark_eV": -4.9}, "Co 3d": {"electrons_per_atom": 7.9, "centre_eV": -0.74, "lower_mark_eV": -3.6, "upper_mark_eV": 0.0}, "O 2p": {"electrons_per_atom": 5.5, "centre_eV": -5.28, "lower_mark_eV": -7.2, "upper_mark_eV": -4.0}}, "shares_within_0.3_eV_of_the_valence_band_top_percent": {"Co 3d": 92, "O 2p": 6, "the rest": 2}, "shares_within_0.3_eV_of_the_conduction_band_bottom_percent": {"O 2p": 3, "the rest": 97}, "shares_of_the_highest_filled_state_percent": {"Co 3d": 92, "O 2p": 6, "the rest": 2}, "shares_of_the_lowest_empty_state_percent": {"the rest": 100}, "other_spins_edge_below_the_valence_band_top_eV": 0.83, "other_spins_edge_above_the_conduction_band_bottom_eV": 0.02, "top_and_bottom_have_opposite_spins": true}, "structure": {"cell": {"a": 8.482, "c": 8.477}, "sites": [["Y", "1a", 0, 0, 0], ["Mg", "1b", 0, 0, 0.5], ["Mg", "1d", 0.5, 0.5, 0.5], ["Mg", "2e", 0, 0.5, 0.5], ["Mg", "2f", 0, 0.5, 0], ["Mg", "4j", 0.2597, 0.2597, 0], ["Mg", "4k", 0.2519, 0.2519, 0.5], ["Mg", "8s", 0.2575, 0, 0.2556], ["Mg", "8t", 0.2538, 0.5, 0.2484], ["Co", "1c", 0.5, 0.5, 0], ["O", "2g", 0, 0, 0.2597], ["O", "2h", 0.5, 0.5, 0.2626], ["O", "4i", 0, 0.5, 0.2533], ["O", "4l", 0.2583, 0, 0], ["O", "4m", 0.2505, 0, 0.5], ["O", "4n", 0.2385, 0.5, 0], ["O", "4o", 0.2483, 0.5, 0.5], ["O", "8r", 0.2495, 0.2495, 0.2495]], "relaxed_in": "r²SCAN+U (U = 2.3 eV on Co)", "starting_structure": "a calculated one from the Materials Project"}, "ground_state": {"method": "r²SCAN+U", "program": "our DFT code", "energy_above_hull_meV_per_atom": 50, "magnetic_order": "ferromagnetic", "kind_of_order_is_decided_in_this_method": false}, "notes_on_the_results": {"notes": ["The rest of the states lies in shells that aren't named, such as most elements' outer s, or in no orbital, as between the atoms. At the conduction-band bottom it is so large that the named shells are a poor description. Most metals' empty p shells aren't projected on, so their neighbours' counts and shares take in part of that weight.", "The remaining notes are on the crystal's structure and ground state.", "The lowest calculated mixture of competing phases rests on the fitted energy of Co, with which that metal's compounds are usually off by 0.1 eV for each of its atoms, and seldom by over 0.3. Alloys and other metal-rich compounds of Co are left out in r²SCAN+U, and one of them might lower the mixture.", "The magnetic order is undecided, since the lowest states are too close to rank with confidence. The spins lie 8.5 Å or more apart and hardly couple, so they would be paramagnetic at all but the lowest temperatures."]}, "run_times": {"this_property": ["Our DFT code, r²SCAN+U single point with density of states (64 atoms, 3×3×3 k-mesh, 7×7×7 k-mesh for the density of states, spin-polarised): 2.0 min on 16 vCPUs (AMD EPYC)."]}}